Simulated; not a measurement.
{"formula": "HfVGa", "space_group": "P4/nmm", "property": "magnetic moments under pressure", "method": {"name": "r²SCAN, from cells of slightly less and more volume with the shape and atoms relaxed, at 0 K", "program": "dft", "known_error": "In our tests of r²SCAN on three strongly magnetic metals, the net moment's fall with pressure was within 12% of the measured one in two of them, but three times too small in YFe₂, and in 29 crystals whose d ln m/d ln V was 1 or more, another meta-GGA found no magnetic order in half, and typically differed by a factor of two in the rest."}, "notes": ["r²SCAN can give V, Cr or Mn moments that are too large, or that the real metal lacks, and may then make it far too soft. In one test, on ten metals in which a third or more of the atoms were of those elements and had at least 1 μB, three bulk moduli were 24 to 43% below the measured ones, and the rest within 18%.", "The values leave out spin–orbit coupling.", "The remaining notes are on the crystal's structure and ground state.", "r²SCAN can give a metal moments that are too large, or that the real one lacks, and can choose the wrong order."], "structure": {"origin_choice": 2, "cell": {"a": 3.719, "c": 7.316}, "sites": [["Hf", "2c", 0.25, 0.25, 0.3581], ["V", "2a", 0.75, 0.25, 0], ["Ga", "2c", 0.25, 0.25, 0.7453]], "relaxed_in": "r²SCAN", "starting_structure": "a guess, made by putting other elements into another crystal's structure, and relaxing or resizing it with learned potentials"}, "values": {"log_moment_slope_with_log_volume": 5.07, "hydrostatic_bulk_modulus_GPa": 130}, "ground_state": {"method": "r²SCAN", "program": "dft", "energy_above_hull_meV_per_atom": 15, "magnetic_order": "antiferromagnetic"}, "notes_on_the_results": {"notes": ["With 2% less and more volume (steps of 0.02 in ln V), and the shape and atoms relaxed, in the same magnetic order, the pressure changes by +2.72 and −2.49 GPa, which is a bulk modulus of 130 GPa. Each 1% of volume changes a by 0.37% and c by 0.27%.", "The integral of the spin density's size, which is 0.48 μB per atom, changes by −10.38% when squeezed and by +9.89% when stretched, so d ln m/d ln V is 5.07."]}, "run_times": {"this_property": ["r²SCAN relaxation in a fixed cell, 5 runs (6 atoms, 968 k-points, spin-polarised): from 24 s (1 step) to 72 s (4 steps) on 16 vCPUs, summing to 3.6 min."]}}